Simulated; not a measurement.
{"formula": "Y2GeBr2", "space_group": "P-3m1", "property": "refractive index and optical absorption", "method": {"name": "r²SCAN+rVV10 by independent particles, moved to HSE06's gap, without excitons, local fields, phonons or spin–orbit coupling", "program": "dft", "known_error": "In our tests on 54 crystals with direct gaps over 1.2 eV, it missed the refractive index measured below the gap by 3% on average, while Abbe numbers were about a quarter too high, and absorption near the edge was often only half the measured."}, "notes": ["Local fields would lower the index and the absorption most for light polarised perpendicular to its layers. In our tests on four layered semiconductors, that index less the one within the layers was 0.2 to 0.6 too high, so a large birefringence may be half the real one, and a small one many times too small or of the wrong sign."], "caution": "Some of these results are doubtful; see the notes after them.", "structure": {"cell": {"a": 4.119, "c": 9.796}, "sites": [["Y", "2d", "1/3", "2/3", 0.1621], ["Ge", "1a", 0, 0, 0], ["Br", "2d", "1/3", "2/3", 0.6594]], "relaxed_in": "r²SCAN+rVV10", "starting_structure": "a calculated one from the Alexandria database"}, "values": {"refractive_index_at_long_wavelengths": 3.26, "electronic_permittivity": 10.6, "refractive_index_at_589_nm": 2.48, "refractive_index_at_589_nm_by_polarisation": {"across c": 2.34, "along c": 3.15}, "birefringence_at_long_wavelengths": 0.86, "birefringence_at_589_nm": 0.813, "abbe_number": null, "onset_of_direct_absorption_at_1_per_μm_eV": 0.97, "onset_above_band_gap_eV": 0.48, "onset_of_direct_absorption_at_10_per_μm_eV": 1.04, "direct_absorption_at_589_nm_per_μm": 33, "efficiency_of_an_ideal_solar_cell_0.5_μm_thick_by_direct_absorption_percent": 10.3}, "ground_state": {"method": "r²SCAN+rVV10", "program": "dft", "energy_above_hull_meV_per_atom": 0, "magnetic_order": "none"}, "notes_on_the_results": {"notes": ["Every transition is moved up by 0.25 eV, which makes the least direct gap 0.97 eV, as in HSE06. The band gap in HSE06 is 0.49 eV, and without phonons nothing is absorbed between the two.", "The transition across r²SCAN+rVV10's least direct gap, at M, is allowed: its Kane energy 2|p|²/m is 1.50 eV, as a mean over polarisations (2.2 across c and 0.00 along c).", "Some polarisation reaches 1 per μm at 0.97 eV, and at 1.61 eV all of them do, a spread of 0.64 eV. By axis, it is first reached at 0.97 eV across c and 1.61 eV along c.", "Up to 8 eV, the mean ε₂, smoothed by 0.1 eV, has peaks of 12 at 1.2 eV, 6.4 at 5.1 eV and 7.5 at 7.1 eV.", "Light of 589 nm lies above the direct gap, so the index there is the real part of a complex one, which we haven't tested and which can change fast with the wavelength. The mean index doesn't rise from 656 nm to 486, where it is 2.65 and 2.06, so it has no Abbe number.", "Sunlight (AM1.5G) offers 66.8 mA/cm² above the band gap of 0.49 eV, of which a film 500 nm thick on a mirror, with no reflection at its front, absorbs 49.7 by direct transitions. With only the radiative loss of a perfect absorber with that gap, a film's efficiency would be 10.3%. With so indirect a gap a real film also absorbs with a phonon's help, as silicon does, and could be far more efficient.", "Spin–orbit coupling, which is left out, narrows the band gap by 0.06 eV, and may move the onsets by as much.", "The onsets share the error of HSE06's gap. In our tests on 27 semiconductors to which it gave under 1 eV, HSE06 missed the measured gap by 0.2 eV on average.", "The remaining notes are on the crystal's structure and ground state.", "In r²SCAN+rVV10, a gap as narrow as this crystal's is often half the real one, or less."]}, "run_times": {"this_property": ["HSE06 single point with band energies, 2 runs (5 atoms, 144 k-points): 12 s (bands at 2 k-points) and 34 s (bands at 6 k-points) on 16 vCPUs.", "r²SCAN+rVV10 single point with independent-particle optics (5 atoms, 243 k-points, 62 bands, k·p interpolation between the k-points): 19 s on 4 vCPUs (Intel Xeon).", "r²SCAN+rVV10 single point with independent-particle optics (5 atoms, 243 k-points, 1 k-point for the optics, 19 empty bands): 10 s on 4 vCPUs (Intel Xeon).", "Together these used 14 vCPU-minutes."]}}